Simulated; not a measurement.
{"formula": "RbNa2TlI4", "space_group": "P2/m", "property": "relaxed structure and formation energy", "method": {"name": "r²SCAN+rVV10", "program": "our DFT code"}, "notes": ["A learned potential took the relaxation's first steps, and DFT finished it. No distortion of lower symmetry was looked for, except any that an order of spins or orbitals brings, so the crystal may be unstable against one.", "The values with spin–orbit coupling rest on a further run, with no atom moved. All the others leave it out. In our tests on six compounds, our DFT code and VASP differed by 0.01 eV per atom on average in the coupling's effect on the formation energy.", "The hull is built from a list of measured and predicted phases of these elements, in the same method. Most of those were relaxed by a learned potential and then loosely by DFT, which in a few left the potential's cell as it was.", "Without spin–orbit coupling, which lowers free atoms of Tl, Pb, Bi and Po, the cohesive energy is too high.", "A label such as Na1 counts that element's sites, in the structure's order.", "The formation energy is relative to bcc Rb, bcc Na, hcp Tl and solid I₂.", "Our list of phases has no other structure of this formula, so none was compared.", "Without spin–orbit coupling, the gap in r²SCAN+rVV10 of a halide of Tl or Pb is typically about 10% too narrow.", "With spin–orbit coupling a gap in r²SCAN+rVV10 is usually too narrow, so it needn't be nearer the real one than the gap without."], "structure": {"cell": {"a": 8.163, "b": 4.718, "c": 8.474, "beta": 108.74}, "sites": [["Rb", "1a", 0, 0, 0], ["Na", "1f", 0, 0.5, 0.5], ["Na", "1g", 0.5, 0, 0.5], ["Tl", "1e", 0.5, 0.5, 0], ["I", "2m", 0.2454, 0, 0.7207], ["I", "2n", 0.266, 0.5, 0.2829]], "relaxed_in": "r²SCAN+rVV10", "before_relaxation": {"source": "a calculated one from the Alexandria database", "space_group": "P2/m", "cell": {"a": 8.387, "b": 4.842, "c": 8.578, "beta": 109.03}, "sites": [["Rb", "1a", 0, 0, 0], ["Na", "1f", 0, 0.5, 0.5], ["Na", "1g", 0.5, 0, 0.5], ["Tl", "1e", 0.5, 0.5, 0], ["I", "2m", 0.2459, 0, 0.7215], ["I", "2n", 0.2661, 0.5, 0.2819]]}}, "values": {"formation_energy_eV_per_atom": -1.325, "energy_above_hull_meV_per_atom": 19, "cohesive_energy_eV_per_atom": 2.73, "band_gap_eV": 3.49, "gap_is_direct": false, "least_direct_gap_eV": 3.71, "density_g_per_cm3": 4.53, "volume_Å3_per_atom": 38.63, "magnetic_order": "none", "formation_energy_with_spin_orbit_eV_per_atom": -1.293, "band_gap_with_spin_orbit_eV": 3.1, "least_direct_gap_with_spin_orbit_eV": 3.3, "dimensions_of_bonding": 3, "is_polar": false, "nearest_neighbours_Å": {"Na–I": 3.21, "Tl–I": 3.51, "Rb–I": 3.56}, "neighbours": {"Rb": "6 I at 3.56 Å [RbI₆ octahedron, angles 83 to 97°]", "Na1": "6 I at 3.27 Å [NaI₆ octahedron, angles 86 to 94°]", "Na2": "6 I (2 at 3.21 and 4 at 3.22 Å) [NaI₆ octahedron, angles 86 to 94°]", "Tl": "6 I at 3.51 Å [TlI₆ octahedron, angles 83 to 97°]", "I1": "3 Na (1 at 3.21 and 2 at 3.27 Å), 2 Tl at 3.51 Å and 1 Rb at 3.56 Å", "I2": "3 Na (2 at 3.22 and 1 at 3.27 Å), 1 Tl at 3.51 Å and 2 Rb at 3.56 Å"}, "lowest_mixture_of_other_formulas": [{"formula": "NaI", "space_group": "Fm-3m", "share_of_atoms": 0.5, "formation_energy_eV_per_atom": -1.472, "structure_is_from": "the Materials Project"}, {"formula": "RbI", "space_group": "Fm-3m", "share_of_atoms": 0.25, "formation_energy_eV_per_atom": -1.71, "structure_is_from": "the Materials Project"}, {"formula": "TlI", "space_group": "Cmcm", "share_of_atoms": 0.25, "formation_energy_eV_per_atom": -0.724, "structure_is_from": "the Materials Project"}], "energy_above_that_mixture_meV_per_atom": 19}, "notes_on_the_results": {"notes": ["Through its 6 I, Na1 shares edges with 6 Na and 2 Tl, and corners with 6 Tl. Through its 6 I, Na2 shares edges with 6 Na and 4 Tl. Through its 6 I, Tl shares edges with 6 Na and 2 Tl, and corners with 6 Na. That count leaves out Rb.", "No moments survive from a start with parallel spins.", "The band gap is indirect, from the zone-boundary point k = (0, 0, 0.5) to the zone-boundary point k = (0.5, 0.5, −0.5). The least direct gap lies at the zone-boundary point k = (0.5, 0, 0). Here k is in the reciprocal axes of the conventional cell."], "on_the_method": {"known_error": "On compounds with a large volume per atom in our tests, it missed measured formation enthalpies by 0.06 eV per atom and volumes by 1.7% on average. Its competing phases and elements may have used any of our builds. Put on one zero, their energies agreed within 0.13 meV per atom in nine of ten, but about one magnetic run in fifty ended in another state."}}, "run_times": {"relaxation_and_ground_state": ["The learned potential PET-MAD, first guess at the structure, which DFT may not use (8 atoms): 14 s on 4 vCPUs (AMD EPYC).", "Our DFT code, r²SCAN+rVV10 single point, 2 runs (8 atoms): 5 s (24 k-points) and 22 s (32 k-points, spin-polarised) on 4 vCPUs (Intel Xeon).", "Our DFT code, r²SCAN+rVV10 relaxation (8 atoms, 32 k-points, 5 steps): 24 s on 4 vCPUs (Intel Xeon).", "Our DFT code, r²SCAN+rVV10 relaxation (8 atoms, 120 k-points, 2 steps): 7 s on 16 vCPUs (Intel Xeon).", "Our DFT code, r²SCAN+rVV10 single point with band energies, 2 runs (8 atoms, 32 k-points): 10 s (bands at 90 k-points) and 11 s (bands at 64 k-points) on 16 vCPUs (Intel Xeon).", "Our DFT code, r²SCAN+rVV10+SOC single point with band energies, 2 runs (8 atoms, 24 k-points): 22 s (with a search for the band edges over many further k-points) and 23 s (bands at 13 k-points) on 16 vCPUs (Intel Xeon).", "Together these used 24 vCPU-minutes."]}}